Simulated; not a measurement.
{"formula": "Rb2NaScAt6", "space_group": "Fm-3m", "property": "refractive index and optical absorption", "method": {"name": "r²SCAN+rVV10 by independent particles, moved to HSE06's gap, without excitons, local fields, phonons or spin–orbit coupling", "program": "dft", "known_error": "In our tests on 54 crystals with direct gaps over 1.2 eV, it missed the refractive index measured below the gap by 3% on average, while Abbe numbers were about a quarter too high, and absorption near the edge was often only half the measured."}, "notes": ["If p, d or f levels of At form a band edge, spin–orbit coupling mixes them, which can brighten a weak or forbidden transition, though not one that parity forbids.", "The onsets share the error of HSE06's gap. We have no test against measurement on compounds of Po or At, and in our tests on 56 of Tl, Pb or Bi, HSE06 without spin–orbit coupling missed the measured gap by 0.5 eV on average, and was usually too wide.", "The remaining notes are on the crystal's structure and ground state.", "Nearly all the compounds of At from which the hull is built are copies of like elements' compounds, so a missing competing phase is likelier than usual.", "Spin–orbit coupling, left out unless a result names it, is strong in At. In our r²SCAN tests it raised four astatides' formation energies by 0.2 eV per At atom, lowered KAtF₄'s by as much, and narrowed the astatides' gaps by up to 0.9 eV.", "The gap in r²SCAN+rVV10 is typically 20 to 30% too narrow, by our tests.", "With spin–orbit coupling a gap in r²SCAN+rVV10 is usually too narrow, so it needn't be nearer the real one than the gap without."], "caution": "Some of these results are doubtful; see the notes after them.", "values": {"refractive_index_at_long_wavelengths": 2.06, "electronic_permittivity": 4.23, "refractive_index_at_589_nm": 2.19, "abbe_number": 9.1, "onset_of_direct_absorption_at_1_per_μm_eV": 3.04, "onset_above_band_gap_eV": 0.13, "onset_of_direct_absorption_at_10_per_μm_eV": 3.34, "direct_absorption_at_589_nm_per_μm": 0, "efficiency_of_an_ideal_solar_cell_0.5_μm_thick_by_direct_absorption_percent": 4.2}, "structure": {"cell": {"a": 12.159}, "sites": [["Rb", "8c", 0.25, 0.25, 0.25], ["Na", "4a", 0, 0, 0], ["Sc", "4b", 0.5, 0.5, 0.5], ["At", "24e", 0.257, 0, 0]], "relaxed_in": "r²SCAN+rVV10", "starting_structure": "a guess, made by putting other elements into another crystal's structure, with its cell estimated from like compounds, by learned potentials and a fit to DFT's volumes"}, "ground_state": {"method": "r²SCAN+rVV10", "program": "dft", "energy_above_hull_meV_per_atom": 45, "magnetic_order": "none"}, "notes_on_the_results": {"notes": ["Every transition is moved up by 0.74 eV, which makes the least direct gap 2.91 eV, as in HSE06. That is also its band gap.", "The transition across r²SCAN+rVV10's least direct gap, at Γ, is forbidden or nearly so: its Kane energy 2|p|²/m is under 0.01 eV. The first transition at that point whose mean Kane energy is 1 eV or more lies 0.38 eV higher.", "Up to 10 eV, the mean ε₂, smoothed by 0.1 eV, has peaks of 5.5 at 3.5 eV, 3.6 at 4.5 eV, 6.1 at 7.0 eV and 4.0 at 9.2 eV.", "Sunlight (AM1.5G) offers 2.4 mA/cm² above the band gap of 2.91 eV, of which a film 500 nm thick on a mirror, with no reflection at its front, absorbs 1.8. With only the radiative loss of a perfect absorber with that gap, a film's efficiency would be 4.2%.", "Spin–orbit coupling, which is left out, narrows the least direct gap by 0.53 eV, and may move the onsets by as much. The Abbe number would be lower, with the edge so near to blue light. A solar cell's efficiency could be far from this one."]}, "run_times": {"this_property": ["HSE06 single point with band energies (10 atoms, 3×3×3 k-mesh, bands at 3 k-points): 54 s on 16 vCPUs (Intel Xeon).", "r²SCAN+rVV10 single point with independent-particle optics, 2 runs (10 atoms, 4×4×4 k-mesh): 99 s (1 k-point for the optics, 29 empty bands) and 10 min (79 empty bands, k·p interpolation between the k-points) on 4 vCPUs (Intel Xeon).", "Together these used 63 vCPU-minutes."]}}